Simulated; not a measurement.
{"formula": "Y6BiP3Se2", "space_group": "C2/m", "property": "plasma frequency and Fermi velocity", "method": {"name": "r²SCAN", "program": "The DFT code and BoltzTraP2 26.3.1", "known_error": "In our tests on 28 metals, its plasma frequencies missed the measured ones by 13% in the median and were mostly too high, most of all in the magnets Fe and FeSn, at 1.7 and 2.6 times the measured."}, "notes": ["BoltzTraP2 interpolated the bands from 557 irreducible k-points. The sums over the Fermi surface are at 300 K, without spin–orbit coupling. The plasma frequency is Drude's, unscreened. All electrons are taken to have one mean free path λ, which isn't calculated. Correlations that make electrons heavier are left out."], "structure": {"cell": {"a": 18.001, "b": 4.088, "c": 8.286, "beta": 104.27}, "sites": [["Y", "4i", 0.1627, 0, 0.5944], ["Y", "4i", 0.1742, 0, 0.0737], ["Y", "4i", 0.4961, 0, 0.2692], ["Bi", "2a", 0, 0, 0], ["P", "2c", 0, 0, 0.5], ["P", "4i", 0.3332, 0, 0.1689], ["Se", "4i", 0.3312, 0, 0.6634]], "relaxed_in": "r²SCAN", "starting_structure": "a calculated one from the Alexandria database"}, "values": {"plasma_frequency_eV": 3.73, "rms_fermi_velocity_1e5_m_per_s": 6.49, "resistivity_times_mean_free_path_1e-16_ohm_m2": 24.1, "lowest_plasma_frequency_eV": 3.21, "highest_plasma_frequency_eV": 4.0, "resistivity_times_mean_free_path_along_best_axis_1e-16_ohm_m2": 20.6, "resistivity_times_mean_free_path_along_worst_axis_1e-16_ohm_m2": 30.5}, "ground_state": {"method": "r²SCAN", "program": "dft", "energy_above_hull_meV_per_atom": 35, "magnetic_order": "none"}, "notes_on_the_results": {"notes": ["The plasma frequency is 4.00 eV along b, 3.92 at 16° from [101] and 3.21 at 25° from [10−1], with a root mean square of 3.73. On their own k-mesh, these sums have 0.31 states per eV and atom at the Fermi level.", "The resistivity times λ is 20.6 × 10⁻¹⁶ Ω m² along b, 23.1 at 22° from [101] and 30.5 at 19° from [10−1], with a harmonic mean of 24.1."]}, "run_times": {"this_property": ["r²SCAN single point with band energies, 5 runs (12 atoms, 160 k-points): from 12 s (bands at 85 k-points) to 25 s (bands at 557 k-points) on 16 vCPUs (AMD EPYC), summing to 94 s.", "BoltzTraP2, band interpolation and Boltzmann transport, 3 runs (12 atoms, 3 bands): from 3 s (205 irreducible k-points) to 4 s (85 irreducible k-points) on 4 vCPUs (AMD EPYC), summing to 10 s.", "Together these used 26 vCPU-minutes."]}}